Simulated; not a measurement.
{"formula": "AgPdTeO6", "space_group": "P-31c", "property": "lattice thermal conductivity", "of": {"temperature_K": 300}, "method": {"name": "harmonic phonons by finite displacements in r²SCAN", "program": "Our DFT code for the forces and phonopy 4.13 for the interpolation, with our own scripts for the force constants and sums", "known_error": "In our tests of r²SCAN, 11 of 136 crystals with a measured structure had an imaginary mode, and in 7 crystals whose lowest mode was at 20i to 73i cm⁻¹, VASP's lay within 9 cm⁻¹ of it."}, "notes": ["The electrons are smeared by 0.15 eV, which weakens any anomaly that comes from the Fermi surface.", "The k-points can move a metal's low modes far: in our tests a denser mesh raised one by half in one metal, and made a large imaginary one real in another.", "The spectrum is that of this magnetic state, and weak moments that the real metal lacks could hide an instability.", "The values leave out spin–orbit coupling.", "The remaining notes are on the crystal's structure and ground state.", "Without a U, r²SCAN can turn an insulating oxide or halide with moments into a metal.", "r²SCAN can give a metal moments that are too large, or that the real one lacks, and can choose the wrong order."], "caution": "Some of these results are doubtful; see the notes after them.", "structure": {"cell": {"a": 5.173, "c": 9.505}, "sites": [["Ag", "2b", 0, 0, 0], ["Pd", "2c", "1/3", "2/3", 0.25], ["Te", "2d", "2/3", "1/3", 0.25], ["O", "12i", 0.0071, 0.3672, 0.6372]], "relaxed_in": "r²SCAN", "starting_structure": "a calculated one from the Alexandria database"}, "values": {"conductivity_W_per_m_K": null}, "ground_state": {"method": "r²SCAN", "program": "our DFT code", "energy_above_hull_meV_per_atom": 4, "magnetic_order": "ferromagnetic"}, "notes_on_the_results": {"notes": ["No conductivity was calculated, since the Boltzmann equation needs every phonon to be real.", "The imaginary modes weren't calculated again with more k-points, although too few can make one where the bands are steep.", "There are imaginary modes at 3 of the 4 wavevectors that were calculated. The lowest calculated mode is 54i cm⁻¹ at Γ. It has 34% of its kinetic energy on Te, 34% on Pd and 32% on O, and moves the atoms mostly perpendicular to c. So in r²SCAN the crystal would distort at 0 K, but that functional can invent such a mode in a magnetic metal. In our test it gave a stable ferromagnet (hcp Co) a mode of about 250i cm⁻¹ in two codes, where PBEsol has a real one at 266 cm⁻¹.", "The remaining notes are on the crystal's structure and ground state.", "The Ag ions lie on a symmetry axis and, by a rough count from the net moment, may have their d level partly filled. Uniform strains that split it led to no clearly lower state, but no run started from a Jahn–Teller distortion that alternates from ion to ion. So r²SCAN could have missed a gap that needs such a distortion, or an order of the orbitals or charges."]}, "run_times": {"this_property": ["Our DFT code, r²SCAN single point, 48 runs (spin-polarised): from 36 s (18 atoms, 216 k-points) to 2.4 min (36 atoms, 108 k-points) on 16 vCPUs (AMD EPYC), summing to 75 min.", "phonopy, phonon spectrum and thermal properties from given force constants (18 atoms): 2 s on 4 vCPUs (AMD EPYC).", "phonopy, phonon density of states from given force constants (18 atoms): 2 s on 4 vCPUs (AMD EPYC).", "Together these used 20 vCPU-hours."]}}